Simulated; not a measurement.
{"formula": "Gd4Zr3O12", "space_group": "P-1", "property": "relaxed structure and formation energy", "method": {"name": "r²SCAN", "program": "dft", "known_error": "On oxides and halides in our tests, it missed measured formation enthalpies by 0.07 eV per atom and volumes by 1% on average. Its competing phases and elements may have used any of our builds. Put on one zero, their energies agreed within 0.13 meV per atom in nine of ten, but about one magnetic run in fifty ended in another state."}, "notes": ["A learned potential took the relaxation's first steps, and DFT finished it. No distortion of lower symmetry was looked for, except any that an order of spins or orbitals brings, so the crystal may be unstable against one.", "The hull is built from a list of measured and predicted phases of these elements, in the same method. Most of those were relaxed by a learned potential and then loosely by DFT, which in a few left the potential's cell as it was.", "In our tests the cohesive energies of 22 transition metals missed by 0.4 eV per atom on average, and a compound carries its elements' errors in proportion.", "A label such as Gd1 counts that element's sites, in the structure's order.", "The formation energy is relative to ferromagnetic hcp Gd, ω-Zr (lower in r²SCAN than its usual form) and O₂ molecules.", "Its gap is called direct or indirect in the zone of the magnetic cell, which is twice as large as the crystal's primitive cell and folds its bands.", "The gap in r²SCAN is typically 20 to 30% too narrow, by our tests.", "r²SCAN can choose the wrong magnetic order, or give one to a crystal that really has none."], "caution": "Some of these results are doubtful; see the notes after them.", "structure": {"cell": {"a": 6.37, "b": 6.435, "c": 6.637, "alpha": 99.89, "beta": 98.14, "gamma": 99.84}, "sites": [["Gd", "2i", 0.3005, 0.1345, 0.6091], ["Gd", "2i", 0.3849, 0.6997, 0.8665], ["Zr", "1a", 0, 0, 0], ["Zr", "2i", 0.1525, 0.601, 0.3321], ["O", "2i", 0.0153, 0.6805, 0.8766], ["O", "2i", 0.0785, 0.9069, 0.2991], ["O", "2i", 0.1688, 0.4316, 0.5743], ["O", "2i", 0.312, 0.0637, 0.9406], ["O", "2i", 0.4077, 0.8094, 0.5629], ["O", "2i", 0.4126, 0.5841, 0.1814]], "relaxed_in": "r²SCAN", "before_relaxation": {"source": "a guess, made by putting other elements into another crystal's structure, and relaxing or resizing it with learned potentials", "space_group": "P-1", "cell": {"a": 6.38, "b": 6.432, "c": 6.622, "alpha": 99.87, "beta": 98.34, "gamma": 99.72}, "sites": [["Gd", "2i", 0.3008, 0.1344, 0.6088], ["Gd", "2i", 0.3849, 0.6994, 0.8666], ["Zr", "1a", 0, 0, 0], ["Zr", "2i", 0.1525, 0.601, 0.3317], ["O", "2i", 0.0153, 0.6803, 0.8771], ["O", "2i", 0.0792, 0.9076, 0.2996], ["O", "2i", 0.1686, 0.4313, 0.5747], ["O", "2i", 0.3119, 0.0641, 0.9408], ["O", "2i", 0.409, 0.8092, 0.5632], ["O", "2i", 0.4128, 0.5835, 0.1814]]}}, "values": {"formation_energy_eV_per_atom": -3.768, "energy_above_hull_meV_per_atom": 0, "cohesive_energy_eV_per_atom": 7.31, "band_gap_eV": 4.46, "gap_is_direct": false, "least_direct_gap_eV": 4.5, "density_g_per_cm3": 6.99, "volume_Å3_per_atom": 13.68, "magnetic_order": "antiferromagnetic", "kind_of_order_is_decided_in_this_method": false, "net_moment_μB_per_formula_unit": 0.0, "dimensions_of_bonding": 3, "is_polar": false, "nearest_neighbours_Å": {"Zr–O": 2.06, "Gd–O": 2.25}, "neighbours": {"Gd1 and Gd2": "7 O at 2.25 to 2.55 Å", "Zr1 and Zr2": "6 O at 2.06 to 2.21 Å", "O1": "2 Zr at 2.10 Å (144° apart) and 1 Gd at 2.35 Å", "O2 and O3": "2 Zr at 2.09 to 2.21 Å and 2 Gd at 2.25 to 2.55 Å", "O4, O5 and O6": "1 Zr at 2.06 to 2.15 Å and 3 Gd at 2.26 to 2.45 Å"}, "shortest_distances_of_other_pairs_Å": {"Zr–Zr": 3.43, "Gd–Zr": 3.49, "Gd–Gd": 3.6}, "lowest_mixture_of_other_formulas": [{"formula": "Gd2Zr2O7", "space_group": "Fd-3m", "share_of_atoms": 0.868, "formation_energy_eV_per_atom": -3.746, "structure_is_from": "the Materials Project"}, {"formula": "Gd2O3", "space_group": "Ia-3", "share_of_atoms": 0.132, "formation_energy_eV_per_atom": -3.722, "structure_is_from": "the Materials Project"}], "energy_above_that_mixture_meV_per_atom": -25}, "notes_on_the_results": {"notes": ["Through its 7 O, Gd1 shares edges with 5 Gd and 4 Zr, and corners with 1 Gd and 2 Zr. Through its 7 O, Gd2 shares edges with 5 Gd and 3 Zr, and corners with 1 Gd and 3 Zr. Through its 6 O, Zr1 shares edges with 4 Gd, and corners with 4 Gd and 4 Zr (Zr–O–Zr 124 to 144°). Through its 6 O, Zr2 shares edges with 5 Gd and 1 Zr, and corners with 3 Gd and 2 Zr (Zr–O–Zr 124 to 144°).", "Learned potentials relaxed some other structures of this formula and put them higher, and DFT didn't calculate them, so one may still be lower. Of those with another symmetry than this one, the nearest is in space group P1, and is estimated to lie about 10 meV per atom higher.", "The relaxed crystal is itself among the listed phases, one built by analogy with a form of Y₄Zr₃O₁₂.", "The magnetic order is undecided, since the lowest states are too close to rank with confidence."]}, "run_times": {"relaxation_and_ground_state": ["The learned potential PET-OMat, first guess at the structure, which DFT may not use (19 atoms): 8 s on 4 vCPUs (AMD EPYC).", "r²SCAN single point, 42 runs (spin-polarised): from 7 s (19 atoms, 48 k-points, light settings) to 45 s (38 atoms, 84 k-points) on 16 vCPUs (AMD EPYC), summing to 11 min.", "r²SCAN relaxation (19 atoms, 48 k-points, spin-polarised, 6 steps): 19 s on 16 vCPUs (AMD EPYC).", "r²SCAN single point with band energies, 3 runs (38 atoms, 84 k-points, spin-polarised): from 63 s (bands at 45 k-points) to 92 s (bands at 107 k-points) on 16 vCPUs (AMD EPYC), summing to 3.7 min.", "Together these used 4.1 vCPU-hours."]}}